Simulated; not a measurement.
{"property": "core-level binding energies and their shifts (XPS)", "surface": "bare monoclinic HfO₂(-111)", "species": "MgCp2 (bis(cyclopentadienyl)magnesium), adsorbed whole. Its Mg is bonded to 3 O of the surface; 3 of its C are each bonded to 1 Hf of the surface. Within the adsorbate 7 Mg–C bonds opened.", "structure_from": "r²SCAN+rVV10 in our DFT code relaxed it, after a search with a learned potential. It's the lowest structure found in which the adsorbate stays whole, and its reactions, which may lead lower, weren't searched for. In that functional it lies at -2.56 eV from the clean slab and the free adsorbate.", "series": ["Core levels after adsorption of the compounds MCp2 on bare monoclinic HfO₂(-111), changing the central atom M", "Core levels after adsorption of MgCp2 on bare oxides, changing the oxide", "Core levels after adsorption of MgCp2 on monoclinic HfO₂(-111), changing how the surface is ended"], "slab": "The slab was cut from the bulk crystal, with 3 trilayers, of which the lowest is held. Its back is bare and relaxed. Here its cell has 72 O, 36 Hf, Mg, 10 C and 10 H in all, on 1.31 nm², which makes 0.76 of the added species per nm².", "definition": "A binding energy is the energy that takes one electron out of that atom's core shell, with the other electrons relaxed and the nuclei held, as in the main line of an X-ray photoelectron spectrum (XPS). It counts from the clean face's vacuum level, with the substrate's own lines held where they are on the clean face, as spectra are aligned in practice. A measured spectrum counts from the sample's Fermi level, and so lies several eV lower, so it's the distances between the lines here, the substrate's included, that compare with one. A shift is this line less the other, so that a positive one is a higher binding energy. Its initial-state part is the change in the depth of the shell's Kohn–Sham level without a hole, and its final-state part is the rest, which is negative where the hole is better screened. Satellites, multiplets and vibrations are left out.", "method": "Plane-wave PAW DFT in VASP 6.6.1, in r²SCAN, HSE06 and PBEsol, all on that one structure, with a cutoff of 450 eV, real-space projectors, Gaussian smearing of 0.05 eV, the Γ point, and the Coulomb kernel cut off across the vacuum. The PAW files are O, Hf_sv_GW, Mg_GW, C and H. Each energy is the difference of two self-consistent total energies, with and without the hole (ΔSCF). The hole is spherical and has no spin, and the rest of the core is frozen. The runs have no spin. The electron leaves the slab. Our own classical correction turns the thin slab, with a hole in every cell, into a thick solid with one hole. It treats the hole as a charge in a layered dielectric (after Komsa and Pasquarello, Phys. Rev. Lett. 110, 095505, 2013), whose permittivity is the slab's own answer to a field in r²SCAN. With a hole the bands' fillings are held, with few or no empty bands, so VASP's warnings of too few bands and of their order are expected. The energy is minimised until a step gains under 3 meV, or for at most 16 steps (twice, if those still gain over 30), in PBEsol from the ground state's orbitals, and then in each other functional from the last one's. That aims at the state which grows out of the ground state, though where the hole pulls an empty level down, electrons can drift into it. Charges are Bader's, from critic2, and count the hole's own. They're only a rough guide to a shift, since a hole makes its atom's basin swell, and the border between two atoms of one element moves easily. So a species' gain of Bader electrons overstates what the hole draws from the slab, most of all where its atom is bonded to the surface. A bond here is a distance within about 0.4 Å of the sum of two covalent radii.", "scale": "The calculation gives only differences, so each functional is made to match one measured line of each element, which no shift depends on: Mg 2p3/2 at 49.5 eV from the Fermi level in magnesium (as given by the X-Ray Data Booklet), with HSE06 made to match r²SCAN on MgCp2 gas instead; C 1s at 290.84 eV in CH4 gas (as given by Wang and Chong, 2025); O 1s at 539.9 eV in H2O gas (as given by Ozaki et al., 2016); Hf 4f7/2 at 14.2 eV from the Fermi level in hafnium (as given by the X-Ray Data Booklet), with HSE06 made to match r²SCAN on HfCl4 gas instead. ", "known_errors": "Our lab check was on OH, water and small molecules on oxides, half of them on TiO₂. r²SCAN missed 14 measured shifts between two lines of one element in one sample by 0.30 eV on average, or 11% of their mean size (HSE06 by 0.31 eV and PBEsol by 0.29 eV), and by 1.1 at most, and had the right sign in 14 of the 14 of 0.2 eV or more. It missed 4 distances between lines of unlike elements by 0.34 eV on average, or 0.16% (HSE06 by 0.26 eV and PBEsol by 0.53 eV), and by 0.5 at most. That met our own marks. It had no case like this one, with such a species on this sort of substrate, so these values' errors may be larger. A transition metal's own line in a compound is less sure: r²SCAN missed 6 measured shifts of Ti, Cr, Fe and Co between gases by 0.45 eV on average, or 18% (HSE06 by 0.30 eV). The scale of Mg and Hf is set in a metallic crystal, and carries over to other materials less well. On such scales r²SCAN's binding energies of gases were off from measurements by -0.1 to +0.1 eV for Sn, -1.2 to -0.3 eV for Ti, -1.1 to -0.3 eV for Cr, +0.3 to +0.4 eV for Fe and +0.2 to +0.9 eV for Co (at most 0.3%), and no other element was tested. A distance between such a line and another element's has that error too, and shifts between like compounds should be surer. On the molecules by which we chose the PAW files, r²SCAN's shifts differed on average from those of all-electron PySCF, whose whole core relaxes, by 0.29 eV for Mg (12%; 4 molecules; 0.07 eV in the final-state part alone), 0.05 eV for C (1%; 10 molecules; 0.03 eV in the final-state part alone), 0.03 eV for O (2%; 8 molecules; 0.05 eV in the final-state part alone) and 0.04 eV for Hf (2%; 3 molecules; 0.25 eV in the final-state part alone). In tests on a few insulators and semiconductors, a line moved by 0.03 eV on average and 0.16 at most with the holes twice as far apart, at the same coverage (21 holes, in PBEsol); by 0.03 eV on average and 0.10 at most with a thicker slab (9 holes, in PBEsol); by 0.01 eV on average and 0.08 at most with a finer k-mesh (15 holes, in PBEsol); by 0.03 eV on average and 0.13 at most with a cutoff of 600 eV and exact projectors (9 holes, in r²SCAN). Between our thin slabs of one compound, the distance of the substrate's own lines from each other varies by up to about 0.4 eV (0.7 in SrTiO₃). No shift of a surface species from a free molecule was checked against measurements, and such a one also has the error of the face's vacuum level. The lines are for this coverage, and include the field of the species in the other cells. In three PBEsol tests outside metals, a quarter of the coverage moved a line by 0.14 to 0.37 eV, or 14 to 27% of the species' change to the vacuum level. A line also depends on its structure: bonds 0.02 Å shorter moved one molecule's Hf 4f by 0.22 eV.", "doubts_on_the_structure": ["It counts as whole, but has 7 Mg–C bonds stretched by over 18%, and so has gone part of the way to a reaction."], "substrate": {"about": "Its own lines are of a hole on one atom near the clean slab's middle, which is only 4 Å under its outermost atoms, moved by their initial-state shifts to the mean of that element's atoms there.", "binding_energy_eV": {"Hf 4f7/2": {"r²SCAN": 21.57, "HSE06": 21.54, "PBEsol": 21.24}, "O 1s": {"r²SCAN": 535.48, "HSE06": 535.48, "PBEsol": 535.65}}, "standard_deviation_of_those_atoms'_levels_in_r²SCAN_eV": {"Hf": 0.1, "O": 0.33}, "electronic_permittivity_in_the_slab's_middle_in_r²SCAN": 4.5, "change_of_the_vacuum_level_from_the_clean_face's_in_r²SCAN_eV": -0.22}, "lines": [{"line": "Mg 2p3/2", "atom": "Mg1", "which_is": "Mg in MgCp2, bonded to 3 C, and to 3 O of the surface", "atoms_like_it_with_itself": 1, "bond_lengths_ang": {"C": [2.36, 2.39, 2.42], "surface O": [1.92, 2.13, 2.14]}, "height_over_the_clean_face's_outermost_heavy_atom_ang": 0.8, "binding_energy_eV": {"r²SCAN": 55.43, "HSE06": 55.51, "PBEsol": 55.22}, "shifts": [{"from": "free MgCp2's Mg bonded to 10 C", "eV": {"r²SCAN": -1.23, "HSE06": -1.15, "PBEsol": -1.28}, "initial-state_part_in_r²SCAN_eV": 0.09, "final-state_part_in_r²SCAN_eV": -1.32}], "in_r²SCAN": {"bader_charge_without_and_with_the_hole_e": [1.65, 2.11], "species'_gain_of_bader_electrons_with_the_hole": 0.24, "correction_for_the_hole's_images_already_included_eV": 2.46}}, {"line": "C 1s", "atom": "C2", "which_is": "C in MgCp2, bonded to H and 2 C, and to Hf of the surface", "atoms_like_it_with_itself": 3, "bond_lengths_ang": {"H": [1.08], "C": [1.41, 1.42], "surface Hf": [2.69]}, "height_over_the_clean_face's_outermost_heavy_atom_ang": 1.4, "binding_energy_eV": {"r²SCAN": 289.13, "HSE06": 289.17, "PBEsol": 289.22}, "shifts": [{"from": "free MgCp2's C bonded to H, 2 C and Mg", "eV": {"r²SCAN": -0.84, "HSE06": -0.84, "PBEsol": -0.86}, "initial-state_part_in_r²SCAN_eV": 0.48, "final-state_part_in_r²SCAN_eV": -1.32}], "in_r²SCAN": {"bader_charge_without_and_with_the_hole_e": [-0.26, -1.32], "species'_gain_of_bader_electrons_with_the_hole": 0.21, "range_of_the_like_atoms'_initial-state_shifts_from_this_one_eV": [-0.13, 0.13], "correction_for_the_hole's_images_already_included_eV": 2.55}}, {"line": "C 1s", "atom": "C3", "which_is": "C in MgCp2, bonded to H, 2 C and Mg", "atoms_like_it_with_itself": 3, "bond_lengths_ang": {"H": [1.09], "C": [1.4, 1.42], "Mg": [2.39]}, "height_over_the_clean_face's_outermost_heavy_atom_ang": 2.3, "binding_energy_eV": {"r²SCAN": 289.28, "HSE06": 289.32, "PBEsol": 289.37}, "shifts": [{"from": "free MgCp2's C bonded to H, 2 C and Mg", "eV": {"r²SCAN": -0.69, "HSE06": -0.69, "PBEsol": -0.71}, "initial-state_part_in_r²SCAN_eV": 0.59, "final-state_part_in_r²SCAN_eV": -1.28}], "in_r²SCAN": {"bader_charge_without_and_with_the_hole_e": [-0.25, -1.32], "species'_gain_of_bader_electrons_with_the_hole": 0.2, "range_of_the_like_atoms'_initial-state_shifts_from_this_one_eV": [-0.06, 0.01], "correction_for_the_hole's_images_already_included_eV": 2.61}}, {"line": "C 1s", "atom": "C4", "which_is": "C in MgCp2, bonded to H and 2 C", "atoms_like_it_with_itself": 4, "bond_lengths_ang": {"H": [1.08], "C": [1.41, 1.42]}, "height_over_the_clean_face's_outermost_heavy_atom_ang": 1.2, "binding_energy_eV": {"r²SCAN": 289.16, "HSE06": 289.23, "PBEsol": 289.24}, "shifts": [{"from": "free MgCp2's C bonded to H, 2 C and Mg", "eV": {"r²SCAN": -0.81, "HSE06": -0.78, "PBEsol": -0.84}, "initial-state_part_in_r²SCAN_eV": 0.65, "final-state_part_in_r²SCAN_eV": -1.46}], "in_r²SCAN": {"bader_charge_without_and_with_the_hole_e": [-0.19, -1.27], "species'_gain_of_bader_electrons_with_the_hole": 0.2, "range_of_the_like_atoms'_initial-state_shifts_from_this_one_eV": [-0.08, 0.03], "correction_for_the_hole's_images_already_included_eV": 2.54}}, {"line": "O 1s", "atom": "O5", "which_is": "surface O bonded to 3 Hf, and to Mg of the species", "atoms_like_it_with_itself": 2, "bond_lengths_ang": {"Hf": [2.14, 2.24, 2.34], "species Mg": [2.13]}, "height_over_the_clean_face's_outermost_heavy_atom_ang": -0.6, "binding_energy_eV": {"r²SCAN": 535.14, "HSE06": 535.11, "PBEsol": 535.31}, "shifts": [{"from": "the substrate's own line", "eV": {"r²SCAN": -0.34, "HSE06": -0.37, "PBEsol": -0.34}, "initial-state_part_in_r²SCAN_eV": -0.35, "final-state_part_in_r²SCAN_eV": 0.01}], "in_r²SCAN": {"bader_charge_without_and_with_the_hole_e": [-1.41, -0.85], "range_of_the_like_atoms'_initial-state_shifts_from_this_one_eV": [0.0, 0.33], "correction_for_the_hole's_images_already_included_eV": 2.34}}, {"line": "Hf 4f7/2", "atom": "Hf6", "which_is": "surface Hf bonded to 6 O, and to C of the species", "atoms_like_it_with_itself": 3, "bond_lengths_ang": {"O": [2.07, 2.1, 2.1, 2.14, 2.16, 2.25], "species C": [2.57]}, "height_over_the_clean_face's_outermost_heavy_atom_ang": -1.3, "binding_energy_eV": {"r²SCAN": 21.66, "HSE06": 21.64, "PBEsol": 21.33}, "shifts": [{"from": "the substrate's own line", "eV": {"r²SCAN": 0.09, "HSE06": 0.1, "PBEsol": 0.09}, "initial-state_part_in_r²SCAN_eV": 0.16, "final-state_part_in_r²SCAN_eV": -0.07}], "in_r²SCAN": {"bader_charge_without_and_with_the_hole_e": [2.61, 2.7], "range_of_the_like_atoms'_initial-state_shifts_from_this_one_eV": [-0.12, 0.23], "correction_for_the_hole's_images_already_included_eV": 2.32}}, {"line": "O 1s", "atom": "O7", "which_is": "surface O bonded to 2 Hf, and to Mg of the species", "atoms_like_it_with_itself": 1, "bond_lengths_ang": {"Hf": [2.05, 2.07], "species Mg": [1.92]}, "height_over_the_clean_face's_outermost_heavy_atom_ang": 0.0, "binding_energy_eV": {"r²SCAN": 534.92, "HSE06": 534.89, "PBEsol": 535.09}, "shifts": [{"from": "the substrate's own line", "eV": {"r²SCAN": -0.56, "HSE06": -0.59, "PBEsol": -0.56}, "initial-state_part_in_r²SCAN_eV": -0.81, "final-state_part_in_r²SCAN_eV": 0.25}], "in_r²SCAN": {"bader_charge_without_and_with_the_hole_e": [-1.35, -0.8], "correction_for_the_hole's_images_already_included_eV": 2.36}}], "agreement_of_the_functionals": {"shifts_whose_sign_they_agree_on": 6, "shifts_whose_sign_they_disagree_on": 0, "other_shifts_within_0.1_eV_of_zero_in_one_or_more": 1, "their_mean_span": "0.04 eV, or 6% of the shifts' mean size"}, "clean_face's_top_atoms'_binding_energies_in_r²SCAN_eV": ["O bonded to 2 Hf, 0.0 Å deep: 534.35", "Hf bonded to 6 O, 1.4 Å deep: 21.67", "O bonded to 3 Hf, 0.5 Å deep: 535.17", "Hf bonded to 7 O, 1.4 Å deep: 21.33", "O bonded to 4 Hf, 2.2 Å deep: 535.37", "O bonded to 3 Hf, 1.0 Å deep: 535.04", "O bonded to 3 Hf, 2.5 Å deep: 535.28"], "structure": {"about": "In Å, with z along the outward normal. The atoms with lines are numbered, and the rest of the species and the slab's nearest atoms follow.", "cell_ang": [[11.87, 0.0, 0.0], [-4.945, 11.033, 0.0], [0.0, 0.0, 22.0]], "atoms": ["Mg1 0.00 0.00 0.00", "C2 -3.62 1.06 0.62", "C3 -1.52 1.07 1.51", "C4 -3.05 2.34 0.38", "O5 -1.56 0.30 -1.42", "Hf6 1.91 -2.81 -2.11", "O7 0.95 1.48 -0.77", "C 1.48 -1.13 1.55", "C 2.36 -1.98 0.87", "C 1.63 -3.12 0.43", "C 0.30 -2.98 0.88", "C 0.19 -1.76 1.56", "H 1.75 -0.22 2.06", "H 3.42 -1.82 0.78", "H 2.06 -4.08 0.14", "H -0.48 -3.72 0.79", "H -0.67 -1.45 2.14", "C -1.73 2.33 0.89", "C -2.67 0.29 1.32", "H -1.11 3.21 1.01", "H -3.59 3.22 0.10", "H -4.66 0.79 0.49", "H -2.82 -0.73 1.66", "H -0.68 0.84 2.16", "Hf 2.03 0.64 -2.31", "O -0.07 -3.42 -2.12", "Hf -0.64 2.44 -1.70", "O 3.04 -1.24 -2.92", "O 2.33 -4.77 -2.76", "O 0.75 -1.03 -1.71", "Hf -1.25 -1.71 -2.06", "O 3.91 -3.23 -1.46", "Hf -3.63 0.86 -2.07", "O 1.53 -2.86 -4.33", "O 0.27 -5.86 -0.84", "O 0.13 -8.38 -2.03", "O -5.60 0.34 -1.82", "O -3.26 -1.12 -2.72", "O 0.32 1.57 -3.27", "O 3.22 -6.71 -1.34", "Hf 1.34 -6.71 -2.28", "O -2.43 2.38 -2.89", "O 0.69 4.01 -1.76", "O -2.44 -3.19 -1.26", "Hf -1.28 -5.06 -1.77", "Hf 5.00 -1.33 -1.73", "O 2.99 2.54 -2.77", "O 3.85 0.56 -1.29"]}, "run_times": ["the ground state of a slab in VASP, in PBEsol and then r²SCAN and then HSE06, with its answer to a field (129 atoms): 2,320 s on 16 vCPUs (Intel Xeon).", "a core hole of a slab in VASP, in PBEsol and then r²SCAN and then HSE06, 7 runs (129 atoms): 1,651 to 2,123 s each on 16 vCPUs (AMD EPYC, Intel Xeon)."]}